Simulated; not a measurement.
{"property": "XPS core-level shifts at a defect", "host": "Hf₀.₅Zr₀.₅O₂ in hafnia's polar orthorhombic form, with Hf and Zr in alternate (001) planes", "formula": "HfZrO4", "space_group": "Pc", "defect": "La on a site of Hf next to an interstitial H", "symbol": "La_Hf–H_i(0)", "charge": 0, "series": ["Core-level shifts of the host's atoms around a guest on a site of Hf next to an interstitial H in Hf₀.₅Zr₀.₅O₂ in hafnia's polar orthorhombic form, with Hf and Zr in alternate (001) planes"], "method": "Every value is calculated by DFT, and not measured, in the plane-wave PAW program VASP 6.6.1. The cell has 144 sites, on a lattice from r²SCAN in our DFT code, with one mean-value k-point, a cutoff of 410 eV and the PAW files H, Hf_sv_GW, La, O and Zr_sv. The start is the lowest state of this charge in an earlier search of many sites, shapes and spins, in r²SCAN and HSE06. Its relaxation is in the meta-GGA r²SCAN, as a closed shell. That state's bonds, charges and core levels are used to choose at most three atoms, within 5.5 Å of the defect. On that structure, r²SCAN, the screened hybrid HSE06 and the GGA PBEsol give each one's binding energy as the difference of two total energies (ΔSCF), without and with a whole core hole. Its electron leaves the cell, the valence electrons relax, and the atoms and the other core electrons are held. The hole has no spin, and there is no spin–orbit coupling. Such an energy holds a constant of the PAW file, so only its shift is given, from a reference in the same supercell. Our own code aligns each cell with the perfect one by its far atoms' core levels, and takes out the potential of a charged defect's images, as Kumagai and Oba's point charges (Phys. Rev. B 89, 195205) in the crystal's calculated static permittivity. Bader charges are from critic2, with the smooth valence density summed in the whole density's basins, so they can differ from all-electron ones. The warm-ups start from neutral atoms' density, which in a charged cell draws a harmless warning from VASP's mixer (BRMIX).", "definitions": "A positive shift is to a higher binding energy. It's that between two peaks of one sample, with one Fermi level, in the limit of few defects. A defect that moves the Fermi level also moves all the peaks together, which isn't counted. A charged defect's own potential is counted, with no screening by free carriers or by a nearby defect of the other sign. The initial-state part is from the Kohn–Sham core level in the ground state, and the screening part is the rest, which is negative where the electrons screen the hole better than at the reference. The final state is the one that an SCF with a closed shell reached, and there are no satellites, widths or intensities. Few atoms lie beside a dilute defect, so a shift doesn't show that its peak could be seen. A small v is a vacancy.", "lab_check": "This method missed its lab check, whose mark was a mean miss of 25%. On 36 shifts of a host's atom with one or two known bonds changed, r²SCAN's mean miss was 0.63 eV, or 56% of the measured shifts' mean size (59% in HSE06 and 52% in PBEsol). Of the 34 that were measured at 0.3 eV or more, it gave 33 the right sign and 1 almost no shift, but it gave the smaller shift of Si–H in silicon the wrong sign. All are lines of O, C, Si, Ge or As, so no metal's line was checked, and none was measured at a lone defect in a bulk crystal. They are of the same bond at a surface, at an interface or in a film, where its strain, screening and charge differ. Our shift was too large in 13 of the 14 where our defect was charged (mostly O–H), and too small in 15 of the 22 where it was neutral. On 6 shifts between two forms of a guest, mostly in heavily doped or implanted samples, r²SCAN's mean miss was 2.55 eV (89%), with every sign right. Most of that miss is from two shifts in SiO₂ between forms of opposite charge, which it made about 2.5 times too large.", "known_error": "In our tests in r²SCAN, a cell about twice as large moved 35 shifts at 16 charged defects by a mean 0.02 eV (1.5% of their mean size) and at most 0.08, and 12 shifts at 6 neutral ones by a mean 0.04 eV (6%) and at most 0.15, at a deep defect in silicon. A cutoff of 600 eV with harder PAW files for the light elements moved 20 shifts by a mean 0.01 eV (0.7%). Like atoms' core levels in the perfect cells differ by up to 0.04 eV, and mostly by under 0.01, so a shift of under 0.1 eV means little. Searching 61 defects again, with three times the random moves, found a lower state at 7 of their 183 stable charges (4%).", "notes": ["H has no core level.", "La's own line isn't given, as charge that falls into its 4f shell splits that line."], "lines": [{"line": "O 1s", "atom": "O3", "which": "an O that is bonded to H, and is on or near a site of its own, 1.0 Å from the nearest part of the defect", "neighbours_in_r²SCAN": "1 H at 0.98 Å, 1 Hf at 2.11 Å, 1 Zr at 2.28 Å and 1 La at 2.46 Å", "Bader_charge_in_r²SCAN_e": -1.36, "against": "the line of O on the same kind of site in the perfect crystal", "shift_eV": {"r²SCAN": 2.19, "HSE06": 2.22, "PBEsol": 2.0}, "shift_from_the_mean_line_of_all_its_sites_eV": {"r²SCAN": 1.97, "HSE06": 1.98, "PBEsol": 1.77}, "agreement_between_methods": "The three methods agree on the sign. They span 0.22 eV, or 10% of their mean size.", "parts_in_r²SCAN_eV": {"initial_state": 1.46, "screening": 0.73}, "alignment_and_images_included_in_r²SCAN_eV": 0.09, "reference_sites_in_r²SCAN": [{"share": 0.25, "neighbours": "2 Hf at 2.12 to 2.24 Å and 2 Zr at 2.15 to 2.26 Å", "Bader_charge_e": -1.34, "shift_from_the_mean_eV": 0.21}, {"share": 0.25, "neighbours": "2 Hf at 2.13 to 2.25 Å and 2 Zr at 2.13 to 2.26 Å", "Bader_charge_e": -1.34, "shift_from_the_mean_eV": 0.23}, {"is_this_atom's": true, "share": 0.25, "neighbours": "2 Hf at 2.04 to 2.13 Å and 1 Zr at 2.17 Å", "Bader_charge_e": -1.32, "shift_from_the_mean_eV": -0.22}, {"share": 0.25, "neighbours": "2 Zr at 2.04 to 2.16 Å and 1 Hf at 2.13 Å", "Bader_charge_e": -1.32, "shift_from_the_mean_eV": -0.22}]}, {"line": "O 1s", "atom": "O12", "which": "of the O at and around the defect, the one with the largest negative initial-state shift, which is on or near a site of its own, 2.4 Å from the nearest part of the defect", "neighbours_in_r²SCAN": "2 Zr at 2.13 to 2.23 Å, 1 Hf at 2.17 Å and 1 La at 2.45 Å", "Bader_charge_in_r²SCAN_e": -1.35, "against": "the line of O on the same kind of site in the perfect crystal", "shift_eV": {"r²SCAN": -0.33, "HSE06": -0.33, "PBEsol": -0.32}, "shift_from_the_mean_line_of_all_its_sites_eV": {"r²SCAN": -0.1, "HSE06": -0.09, "PBEsol": -0.09}, "agreement_between_methods": "The three methods agree on the sign. They span 0.01 eV, or 3% of their mean size.", "parts_in_r²SCAN_eV": {"initial_state": -0.26, "screening": -0.07}, "alignment_and_images_included_in_r²SCAN_eV": 0.09, "reference_sites_in_r²SCAN": [{"share": 0.25, "neighbours": "2 Hf at 2.12 to 2.24 Å and 2 Zr at 2.15 to 2.26 Å", "Bader_charge_e": -1.34, "shift_from_the_mean_eV": 0.21}, {"is_this_atom's": true, "share": 0.25, "neighbours": "2 Hf at 2.13 to 2.25 Å and 2 Zr at 2.13 to 2.26 Å", "Bader_charge_e": -1.34, "shift_from_the_mean_eV": 0.23}, {"share": 0.25, "neighbours": "2 Hf at 2.04 to 2.13 Å and 1 Zr at 2.17 Å", "Bader_charge_e": -1.32, "shift_from_the_mean_eV": -0.22}, {"share": 0.25, "neighbours": "2 Zr at 2.04 to 2.16 Å and 1 Hf at 2.13 Å", "Bader_charge_e": -1.32, "shift_from_the_mean_eV": -0.22}]}, {"line": "Zr 3d", "atom": "Zr17", "which": "of the Zr at and around the defect, the one with the largest initial-state shift, which is on or near a site of its own, 3.8 Å from the nearest part of the defect", "neighbours_in_r²SCAN": "7 O at 2.03 to 2.32 Å", "Bader_charge_in_r²SCAN_e": 2.65, "against": "the line of Zr in the perfect crystal", "shift_eV": {"r²SCAN": -0.17, "HSE06": -0.17, "PBEsol": -0.16}, "agreement_between_methods": "The three methods agree on the sign. They span 0.01 eV, or 6% of their mean size.", "parts_in_r²SCAN_eV": {"initial_state": -0.18, "screening": 0.01}, "alignment_and_images_included_in_r²SCAN_eV": 0.09, "reference_sites_in_r²SCAN": [{"neighbours": "7 O at 2.04 to 2.26 Å", "Bader_charge_e": 2.67}]}], "structure_in_r²SCAN": {"shape": "One La lies on a 7-fold site of Hf, with 8 O at 2.21 to 2.96 Å and 1 H at 2.90 Å. One H lies between the sites, with 1 O at 0.98 Å. Those two atoms are 2.90 Å apart.", "largest_force_eV_per_Å": 0.03, "triplet_above_the_closed_shell_at_this_structure_and_k_point_eV": 4.6, "nearest_and_most_shifted_atoms": {"columns": "atom, x, y and z (Å from the defect's middle), Bader charge (e), and initial-state shift (eV; Hf 4f, O 1s and Zr 3d) from its own site in the perfect crystal, or for one of the defect's own atoms from its reference", "rows": ["La1 -1.420 -0.206 0.207 +2.15 –", "H2 1.420 0.206 -0.206 +0.64 –", "O3 0.703 0.772 -0.549 -1.36 +1.46", "O4 2.441 -1.168 -1.096 -1.36 +0.08", "O5 3.162 1.482 -0.500 -1.33 -0.02", "O6 -2.211 1.661 -0.680 -1.31 -0.26", "O7 -2.785 -1.413 1.553 -1.32 -0.17", "O8 -0.673 0.767 2.259 -1.30 -0.22", "Zr9 1.048 -0.333 -2.513 +2.65 -0.02", "O10 -2.991 -1.409 -1.163 -1.33 -0.12", "Hf11 1.442 2.606 0.192 +2.64 +0.09", "O12 -0.091 -1.720 -1.182 -1.35 -0.26", "O13 0.046 -1.687 1.512 -1.33 -0.22", "O14 2.628 -1.232 1.405 -1.35 -0.04", "O15 1.898 1.454 1.945 -1.33 -0.04", "Hf16 4.051 -0.253 0.156 +2.65 -0.04", "Zr17 -1.618 2.472 -2.440 +2.65 -0.18", "O18 2.616 -1.262 -3.676 -1.34 +0.19", "O19 2.628 3.844 1.430 -1.33 +0.20"]}, "primitive_cell_Å": ["0.0000 5.0511 0.0000", "-0.0077 0.0000 5.0781", "5.2654 0.0000 -0.0080"], "supercell_matrix": [[-2, 1, -1], [1, -2, -1], [-1, -2, 1]], "nearest_image_Å": 12.5}, "run_times": ["r²SCAN relaxation in VASP, with core levels and a triplet's single point (145 atoms): 1,703 s on 16 vCPUs (AMD EPYC).", "r²SCAN relaxation of the perfect cell in VASP, with core levels (144 atoms): 748 s on 16 vCPUs (AMD EPYC).", "r²SCAN single point in VASP, and its Bader charges in critic2, 2 runs (144 to 145 atoms): 243 to 394 s each on 16 vCPUs (AMD EPYC).", "r²SCAN single points without a core hole and with each, in VASP, from a semilocal warm-up, 3 runs (144 to 145 atoms): 470 to 1,071 s each on 16 vCPUs (AMD EPYC, Intel Xeon).", "HSE06 single point without a core hole, in VASP, from a semilocal warm-up, 2 runs (144 to 145 atoms): 1,276 to 2,278 s each on 16 vCPUs (AMD EPYC).", "HSE06 single point with a core hole, in VASP, from a semilocal warm-up, 8 runs (144 to 145 atoms): 953 to 2,028 s each on 16 vCPUs (AMD EPYC, Intel Xeon).", "PBEsol single points without a core hole and with each, in VASP, from a semilocal warm-up, 3 runs (144 to 145 atoms): 459 to 900 s each on 16 vCPUs (AMD EPYC).", "PBEsol single point without a core hole, in VASP, from a semilocal warm-up (144 atoms): 122 s on 16 vCPUs (AMD EPYC)."]}